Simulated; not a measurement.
{"formula": "Sc2SnO2", "space_group": "I4/mmm", "property": "Bader charges", "method": {"name": "r²SCAN, with Bader's analysis of the density", "program": "our DFT code", "known_error": "In our tests on over 100 crystals, our DFT code's and VASP's mean charges of an element differed by 0.01 e in the median, and by about 0.3 e at most, in perchlorates, where our DFT code's match a calculation with all the electrons."}, "notes": ["A Bader charge is not an oxidation state: in a salt it's usually smaller, and in an alloy it also counts how the atoms share the space.", "Our own script averages the atoms' charges, and gives any maximum of the density on a bond between two like atoms of a non-metal or metalloid to those atoms.", "Electrons between the atoms, as in an electride, count as an atom's unless the density has a maximum there.", "The values leave out spin–orbit coupling."], "values": {"mean_charges_e": {"Sc": 1.93, "Sn": -1.14, "O": -1.36}, "mean_basin_volumes_Å3": {"Sc": 10.3, "Sn": 40.6, "O": 12.1}}, "structure": {"cell": {"a": 3.577, "c": 13.345}, "sites": [["Sc", "4e", 0, 0, 0.3259], ["Sn", "2a", 0, 0, 0], ["O", "4d", 0, 0.5, 0.25]], "relaxed_in": "r²SCAN", "starting_structure": "a calculated one from the Alexandria database"}, "ground_state": {"method": "r²SCAN", "program": "our DFT code", "energy_above_hull_meV_per_atom": 82, "magnetic_order": "none"}, "run_times": {"this_property": ["Our DFT code, r²SCAN single point with Bader charges (5 atoms, 1,125 k-points): 8 s on 4 vCPUs (AMD EPYC)."]}}